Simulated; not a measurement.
{"formula": "Y5Ge3C", "space_group": "P6_3/mcm", "property": "surface energy and work function", "of": {"face": "(1 0 -1 2)", "termination": "half a plane of C, with Ge at 0.27 Å beneath it as cut"}, "method": {"name": "r²SCAN on a slab", "program": "dft", "known_error": "In our r²SCAN tests, work functions were 0.2 eV too low on average and up to 0.7 (37 faces of 16 crystals), and five elements' mean surface energies within 21% of measurement; compounds' are untested."}, "notes": ["The surface stress is rough: in our test on one face of a metal, it went from 0.8 to 1.9 N/m with the mesh and the thickness.", "The cut leaves half of one plane on each side, and a face that ends in a whole plane can have very different values.", "The cut breaks 20.5 Y–Ge (3.04 to 3.64 Å), 4.4 Y–C (2.48 Å) and 2.9 Y–Y (3.26 Å) bonds per nm², for the two new faces together.", "The slab is bare and stoichiometric. A learned potential (PET-OMat) chose its cut and starting positions, from which r²SCAN relaxed it, with its middle held. A reconstruction may have been missed, and no other thickness was tried."], "caution": "Some of these results are doubtful; see the notes after them.", "structure": {"cell": {"a": 8.479, "c": 6.523}, "sites": [["Y", "4d", "1/3", "2/3", 0], ["Y", "6g", 0.2205, 0, 0.25], ["Ge", "6g", 0.5892, 0, 0.25], ["C", "2b", 0, 0, 0]], "relaxed_in": "r²SCAN", "starting_structure": "a calculated one from the Materials Project", "slab": {"atoms": 72, "thickness_A": 11.9, "surface_cell": {"a": 8.48, "b": 16.07, "gamma": 90.0}}}, "values": {"surface_energy_J_per_m2": 1.08, "work_function_eV": 3.33, "tensile_surface_stress_averaged_over_directions_N_per_m": -0.5, "outer_atoms_move_out_from_slab_middle_A": {"C": -1.66}}, "ground_state": {"method": "r²SCAN", "program": "dft", "energy_above_hull_meV_per_atom": 34, "magnetic_order": "none"}, "notes_on_the_results": {"notes": ["Relaxing forms new C–C bonds of 1.40 Å.", "It moves C atoms by up to 1.9 Å, so the values are of a face that has rearranged, and may no longer end as it was cut.", "Another cut of this face gives 1.03 J/m², as the mean of its two sides."]}, "run_times": {"this_property": ["The learned potential PET-OMat, first guess at the structure, which DFT may not use (18 atoms): 16 s on 4 vCPUs (AMD EPYC).", "The learned potential PET-OMat, screening and relaxations of candidate slabs, 3 runs (at most 112 atoms): from 3.0 min (1 face) to 5.7 min (12 faces) on 16 vCPUs, summing to 12 min.", "r²SCAN relaxation in a fixed cell, 2 runs (72 atoms, 15 k-points, cell with vacuum): 3.7 min (9 steps) and 6.6 min (6 steps) on 16 vCPUs.", "r²SCAN single point, 2 runs: 7 s (18 atoms, 616 k-points) and 8 s (72 atoms, 28 k-points, cell with vacuum) on one H100 GPU.", "r²SCAN single point (72 atoms, 28 k-points, cell with vacuum): 2.7 min on 16 vCPUs (AMD EPYC).", "r²SCAN single point (36 atoms, 280 k-points): 3.9 min on 4 vCPUs (AMD EPYC 9R45).", "r²SCAN relaxation in a fixed cell, 2 runs (cell with vacuum): 43 s (36 atoms, 30 k-points, 4 steps) and 2.2 min (72 atoms, 15 k-points, 9 steps) on 16 vCPUs (AMD EPYC).", "r²SCAN single point, 3 runs: from 39 s (36 atoms, 63 k-points, cell with vacuum) to 1.7 min (72 atoms, 28 k-points, cell with vacuum) on 16 vCPUs (AMD EPYC), summing to 3.0 min.", "Together these used 8.6 vCPU-hours and 15 s of an H100.", "These runs were for 4 cuts of its faces together."]}}